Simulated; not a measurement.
{"formula": "CaCuZnGa2", "space_group": "I-4m2", "property": "optical response and colour of a metal", "method": {"name": "r²SCAN", "program": "dft", "known_error": "In our tests on 21 metals, its reflectance near 633 nm missed the measured one by 4 percentage points in the median, but by 19 to 28 in copper, TiN and AuAl₂, and in an earlier test by 38 in VN."}, "notes": ["The spectrum is that of independent particles, without local fields or spin–orbit coupling. The free electrons' damping isn't calculated, but taken as 0.1 eV. The transitions between bands are smeared by 0.1 eV, and their lifetimes, which would smooth peaks and dips, are left out.", "A reflectance is a flat surface's at normal incidence, and the colour is that of its mirror reflection in daylight. They and ε are means over polarisations. The film is free-standing and has that mean ε, and the sunlight is AM1.5G. The sphere is far smaller than the wavelength, and a value for a range is a mean over photon energy.", "r²SCAN puts the filled d bands of Cu too high, so any transitions from them begin too low, in a true metal by some tenths of an eV.", "The lowest plasmon is taken as the first energy at which ε₁ rises through zero with an ε₂ under 2, or under 5 if that zero is sharp. The strongest peak of energy loss can lie far higher. Over 8 eV ε₁ often grazes zero, so the plasmon can be many eV wide, and another zero could have counted. Its energy hasn't been tested against measurement."], "values": {"unscreened_plasma_energy_of_free_electrons_eV": 6.63, "least_unscreened_plasma_energy_over_polarisations_eV": 6.29, "polarisation_of_plasmon_and_onset": "along c", "lowest_plasmon_eV": 13.16, "interband_onset_eV": null, "reflectance_percent": {"450 nm": 46, "550 nm": 57, "633 nm": 61, "650 nm": 61}, "permittivity_at_633_nm": {"ε1": -7.3, "ε2": 14}, "interband_ε2": {"0.5 eV": 41, "0.75 eV": 25, "1 eV": 17, "1.25 eV": 12, "1.5 eV": 10, "2 eV": 12, "3 eV": 10, "5 eV": 6.6}, "plasmonic_quality_−ε1/ε2_at_633_nm": 0.54, "colour_CIELAB": {"L*": 80, "a*": 0, "b*": 10, "C*": 10}, "sunlight_absorbed_by_an_opaque_piece_percent": 33, "daylight_through_a_10_nm_film_percent": 36, "width_of_hyperbolic_range_eV": 0.0, "absorption_of_a_small_sphere_in_water_um2_per_um3": {"400 to 700 nm": 23, "700 to 1350 nm": 5.9}, "mean_interband_ε2_from_800_to_2500_nm": 20}, "structure": {"cell": {"a": 4.2, "c": 10.3}, "sites": [["Ca", "2a", 0, 0, 0], ["Cu", "2c", 0, 0.5, 0.25], ["Zn", "2d", 0, 0.5, 0.75], ["Ga", "4e", 0, 0, 0.3782]], "relaxed_in": "r²SCAN", "starting_structure": "a calculated one from the Alexandria database"}, "ground_state": {"method": "r²SCAN", "program": "dft", "energy_above_hull_meV_per_atom": 41, "magnetic_order": "none"}, "notes_on_the_results": {"notes": ["The free electrons' plasma energy is 6.63 eV (6.3 across c and 7.3 along c). The plasmon is given for light polarised along c, where the crystal conducts best. That polarisation's ε₁ first rises through zero at 3.69 eV, but with an ε₂ of 9.1 that is too damped to count as a plasmon. The lowest zero that is sharp, or has little loss, is the plasmon at 13.16 eV.", "Up to 8 eV, the mean ε₂ of the transitions between bands has a local peak of 14 at 1.8 eV. For light polarised along c, the ε₂ of the transitions between bands is already over 1 at 0.3 eV, the lowest energy that is looked at, so no onset is given. A clear window, in which it stays under 1 just above the plasmon, is looked for only where the plasmon lies under 5 eV.", "At 633 nm, by axis, ε is −5.2 + 14i across c and −12 + 12i along c. Depending on the polarisation, it reflects 57% across c and 69% along c, a contrast of 12 points.", "Between 0.5 and 5 eV, a small sphere of it in water absorbs with its most prominent peak at 2.54 eV, where its cross-section for each volume is 32 μm² per μm³ and ε is −3.7 + 4.9i for the polarisation that absorbs most. By 5 eV that cross-section has risen further, to 79. The sphere's plasmon needs ε₁ near −3.5 and a small ε₂.", "From 3.69 eV to 3.89 eV, ε₁ is negative for one polarisation and positive for another. But to count as hyperbolic it has to be larger in size than ε₂ in both, and no such range is 0.05 eV wide. Within that stretch it comes nearest at 3.84 eV, where ε is −2.8 + 11i across c and 0.23 + 10i along c."]}, "run_times": {"this_property": ["r²SCAN single point with independent-particle optics (5 atoms, 864 k-points, 68 bands, k·p interpolation between the k-points): 35 s on 4 vCPUs (AMD EPYC)."]}}